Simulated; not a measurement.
{"formula": "Cs2CrCl6", "space_group": "P6_3mc", "property": "magnetocrystalline anisotropy and orbital moments", "method": {"name": "r²SCAN with spin–orbit coupling, in the projected form, by second variation", "program": "dft", "known_error": "Our tests hardly cover such a crystal, and so don't give its error. r²SCAN has no unique form for spins that can tilt. On 60 random magnets with small cells, in the DFT code but with older PAW data and coarser k-meshes, the spin–orbit part in its multicollinear form, which we trust less, differed from the projected form's by a median of 21%, and had the other sign for 6. In the projected form, second variation came within 10% of self-consistent runs for 56 of the 58 of those that had both."}, "notes": ["None of the insulators with first-row d³ or high-spin d⁵ ions that we set against measurement had a measured anisotropy over 0.3 meV per magnetic atom. Where the calculated one was larger, PBE and r²SCAN have differed by as much as a factor of two or three.", "The anisotropy is for 0 K, and includes the dipolar energy. We haven't tested the orbital moments against measurements.", "An element's sites are numbered as they come in the structure.", "The remaining notes are on the crystal's structure and ground state.", "In our tests on five chlorides and bromides, the gap in r²SCAN with a U was up to 1.5 eV too narrow.", "r²SCAN+U+rVV10 can choose the wrong magnetic order, or give one to a crystal that really has none."], "caution": "Some of these results are doubtful; see the notes after them.", "values": {"anisotropy_constant_MJ_per_m3": -0.24, "anisotropy_energy_meV_per_magnetic_atom": -0.38, "easy_plane_at_right_angles_to": "c", "direction_is_clear_of_the_known_error": null, "spin_magnetisation_T": 0.09, "orbital_moments_μB": {"spins along c": {"Cr": -0.008, "Cl1": 0.002}, "spins along a": {"Cr": -0.038, "Cl1": 0.003}}}, "structure": {"cell": {"a": 7.117, "c": 11.541}, "sites": [["Cs", "2a", 0, 0, 0], ["Cs", "2b", "1/3", "2/3", 0.2417], ["Cr", "2b", "1/3", "2/3", 0.8646], ["Cl", "6c", 0.1794, 0.8206, 0.752], ["Cl", "6c", 0.4857, 0.5143, 0.9807]], "relaxed_in": "r²SCAN+U+rVV10 (U = 1 eV on Cr)", "starting_structure": "a calculated one from the Alexandria database"}, "ground_state": {"method": "r²SCAN+U+rVV10", "program": "dft", "energy_above_hull_meV_per_atom": 64, "magnetic_order": "ferromagnetic"}, "notes_on_the_results": {"notes": ["These values may be far off, even in sign, since it is an insulator whose Cr has 2 of one spin's d orbitals, and none of the other's, over 80% full.", "Spin–orbit coupling is added to the collinear state by second variation. In r²SCAN the spin moments within atomic spheres are Cr 1.98 μB. This calculation leaves out the U, so its moments and gap differ from the ground state's. Without spin–orbit coupling, and on a rough k-mesh, the gap is about 0.4 eV.", "The spins come out lying in the plane at right angles to c. Along c they cost 0.377 meV per magnetic atom more, so K = −0.239 MJ/m³.", "In meV per magnetic atom, the energy along a less that along c is made of −0.377 from spin–orbit coupling in second variation and +0.000 from the dipolar fields between the atoms (without a sample's shape). Half the change in each element's spin–orbit energy is Cs +0.060, Cr −0.312, Cl −0.116. That splits what two elements cause together equally between them, and would add up to the first part if second order were exact.", "Orbital moments are means over a site's atoms, projected on orthogonalised (Löwdin) atomic orbitals, in second variation, and positive where parallel to the atom's spin.", "The anisotropy field 2|K|/M would be 6.5 T, but no field, magnetic hardness or energy product is given as a value where μ₀M is under 0.2 T.", "The dipolar part is summed over the spin density of the run without spin–orbit coupling. It leaves out each atom's field on itself, taking an atom to be all the points that lie nearest to it. With touching spheres as the atoms, it would be −0.002 meV per magnetic atom, in place of +0.000.", "In its projected form, r²SCAN sees the spin density only along the direction that is being tested, so a tilt of the spins away from that direction has no exchange field.", "The finest k-mesh has 384 points, with a smearing of 0.05 eV. The directions are compared by their free energies at that smearing. The PAW data and the cutoff, of 528 eV, are the defaults of the DFT code.", "The remaining notes are on the crystal's structure and ground state.", "Another structure of this formula, one built by analogy with a form of Cs₂MnCl₆, in space group Fm-3m, lies 8 meV per atom below the crystal."]}, "run_times": {"this_property": ["r²SCAN single point (18 atoms, 48 k-points, spin-polarised): 24 s on 4 vCPUs (Intel Xeon).", "NumPy and SciPy, dipolar sum over the spin density: 18 s on 4 vCPUs (Intel Xeon).", "r²SCAN single point with force-theorem magnetic anisotropy, continued from the converged state (18 atoms, 48 k-points, 384-point k-mesh for the non-self-consistent bands, spin-polarised): 2.8 min on 4 vCPUs (Intel Xeon).", "Together these used 14 vCPU-minutes."]}}